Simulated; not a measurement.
{"formula": "GaCrTeO6", "space_group": "P4_2nm", "property": "piezoelectric response", "method": {"name": "r²SCAN+U (U = 1 eV on Cr), from the Berry phases and stresses of strained cells, the Born charges and the vibrations at Γ, at 0 K, with those charges from Berry phases, and with the electronic permittivity in HSE06, in its magnetic order and averaged over that order's domains", "program": "dft", "known_error": "In our tests of r²SCAN on three crystals like wurtzite, d₃₃ was 2 to 20% from the measured one, and a soft crystal's coefficients, or those whose electrons' and atoms' parts largely cancel, can be much further off; none of those tests was on a magnet."}, "notes": ["Perturbation theory here doesn't take r²SCAN with spin, so the electronic permittivity, on which k² and g rest in part, is HSE06's. In our tests HSE06's electronic permittivity was 5% below the measured one in MnO, and 7 to 25% below PBEsol+U's in four oxides.", "The coefficients are the independent ones of one structural domain, in Voigt's notation, with x along a and y in the plane of a and b. e is for a held strain, and d for a free crystal. Both change sign in the inverted crystal.", "The values leave out spin–orbit coupling.", "The remaining notes are on the crystal's structure and ground state.", "In our tests on oxides, the gap in r²SCAN with a U missed measured ones by 0.5 eV on average, and was about as often too wide as too narrow.", "r²SCAN+U can choose the wrong magnetic order, or give one to a crystal that really has none."], "caution": "Some of these results are doubtful; see the notes after them.", "structure": {"cell": {"a": 4.556, "c": 9.022}, "sites": [["Ga", "2a", 0, 0, 0], ["Cr", "2a", 0, 0, 0.331], ["Te", "2a", 0, 0, 0.6658], ["O", "4c", 0.1925, 0.1925, 0.829], ["O", "4c", 0.1932, 0.1932, 0.5026], ["O", "4c", 0.1992, 0.1992, 0.1644]], "relaxed_in": "r²SCAN+U (U = 1 eV on Cr)", "starting_structure": "a calculated one from the Alexandria database"}, "values": {"largest_longitudinal_e_C_per_m2": 0.05, "largest_longitudinal_d_pC_per_N": 0.2, "largest_shear_d_pC_per_N": 0.3, "size_of_hydrostatic_d_pC_per_N": 0.1, "largest_longitudinal_g_mV_m_per_N": 2.0, "largest_thickness_coupling_k2_percent": 0.0, "largest_shear_thickness_coupling_k2_percent": 0.0, "largest_clamped_film_e31f_C_per_m2": 0.06, "largest_harvesting_figure_GPa": 0.03, "e_C_per_m2": {"e15": 0.04, "e31": 0.04, "e33": -0.05}, "d_pC_per_N": {"d15": 0.3, "d31": 0.1, "d33": -0.2}, "elastic_constants_GPa": {"C11": 288, "C12": 185, "C13": 144, "C33": 473, "C44": 122, "C66": 211}}, "ground_state": {"method": "r²SCAN+U", "program": "dft", "energy_above_hull_meV_per_atom": 0, "magnetic_order": "antiferromagnetic"}, "notes_on_the_results": {"notes": ["The longitudinal e is largest in size along c, at −0.05 C/m². Of that, +0.04 comes from the electrons with the atoms held, and −0.09 from the atoms' shifts, to which the vibration at 309 cm⁻¹ (77% Ga and 16% Te, by kinetic energy) gives −0.13.", "A plate's most nearly longitudinal thickness vibration has a coupling k² of under 0.1%, however the plate is cut. A shear thickness vibration's k² is under 0.1% in any cut.", "In a film that its substrate holds in the plane, the transverse coefficient e₃₁,f, which is the charge on its faces for a stretch in the plane, is up to 0.06 C/m² in size, with the film's normal along (x, y, z) = (0.89, 0.00, 0.45). With that normal, e₃₁,f is −0.06 C/m² for a stretch along (x, y, z) = (−0.45, 0.00, 0.89), against 0.00 for one across that. Of the −0.06, +0.06 comes from the electrons with the atoms held, and −0.12 from the atoms' shifts, to which the vibration at 619 cm⁻¹ (96% O, by kinetic energy) gives −0.21. The harvesting figure e₃₁,f²/ε is under 0.1 GPa.", "In size, the largest longitudinal d is 0.2 pC/N, along c. The largest voltage coefficient g of a plate with electrodes on its faces, which is d over the free crystal's permittivity, both along its normal, is 2.0 mV m/N, along c. The largest shear coefficient of any cut is 0.3 pC/N in size, with the field along any direction 30° from c, and the shear in a plane that contains the field. The hydrostatic coefficient, which is the polarisation that an equal pressure on all sides gives, is 0.1 pC/N in size. For a field along the polar axis, in whichever sense gives the larger result, the least of the three principal strain coefficients is −0.1 pC/N. That is no further from zero than its error of 0.8 pC/N, so its sign isn't settled.", "No total e here reaches 0.1 C/m², and two programs' values can differ by 0.02 C/m², so e and the figures that follow from it are rough.", "For comparison, the crystal was relaxed again and calculated wholly in PBEsol, with a U of 2.8 eV on Cr. Its volume there is 0.4% larger. Its gap on the k-mesh is then 1.58 eV. That gives a largest longitudinal e of 0.04 C/m² and d of 0.2 pC/N. That relaxation, and any run in PBEsol with phonons or Berry phases, count in this record's times, but not in its values."]}, "run_times": {"this_property": ["r²SCAN+U finite-difference Γ-point phonons with their ground state (36 atoms, 54 k-points, spin-polarised): 25 min on 16 vCPUs (AMD EPYC).", "r²SCAN+U single point with Berry-phase polarisation, 64 runs (36 atoms, spin-polarised): from 22 s (54 k-points) to 1.8 min (112 k-points) on 16 vCPUs, summing to 79 min.", "HSE06 single point (36 atoms, 12 k-points, spin-polarised): 60 s on 16 vCPUs (AMD EPYC).", "HSE06 DFPT permittivity and Born charges with their ground state (36 atoms, 12 k-points, further k-points of its own for the field's response, spin-polarised): 7.7 min on 32 vCPUs (AMD EPYC).", "PBEsol+U single point (36 atoms, 24 k-points, spin-polarised): 30 s on 4 vCPUs (AMD EPYC).", "PBEsol+U single point (36 atoms, 96 k-points, spin-polarised): 26 s on 16 vCPUs (AMD EPYC).", "PBEsol+U relaxation (36 atoms, 24 k-points, spin-polarised, 6 steps): 24 s on 16 vCPUs (AMD EPYC).", "PBEsol+U single point with band energies, 2 runs (36 atoms, 96 k-points, spin-polarised): 40 s (bands at 20 k-points) and 64 s (bands at 67 k-points) on 16 vCPUs (AMD EPYC).", "PBEsol+U DFPT Γ-point phonons, permittivity and Born charges with their ground state (36 atoms, 54 k-points, further k-points of its own for the field's response, spin-polarised): 5.8 min on 16 vCPUs (AMD EPYC).", "PBEsol+U single point with Berry-phase polarisation, 9 runs (36 atoms, 128 k-points, spin-polarised): 36 to 60 s each on 16 vCPUs (AMD EPYC), summing to 6.9 min.", "Together these used 36 vCPU-hours."]}}